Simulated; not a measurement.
{"formula": "HoRu2P2", "space_group": "I4/mmm", "property": "Mössbauer parameters", "of": {"nucleus": "99Ru"}, "method": {"name": "r²SCAN", "program": "our DFT code", "known_error": "In our tests its isomer shifts missed 11 measured ones by 0.06 mm/s on average, of a range of 1.9."}, "notes": ["The parameters are for atoms at rest. Velocities are for the γ ray of 89.4 keV. The coupling is eQVzz, for the excited level's tabulated quadrupole moment Q of +231 mb (Stone, IAEA, INDC(NDS)-0833, 2021).", "The isomer shift is against Ru metal, from the density at the nucleus by a straight line that is fitted to the measured shifts of 11 sites. Four of those are complex ions, which we calculated in salts of our own choice. We haven't compared this nucleus's calculated couplings with measured ones. Any hyperfine field from the 4f moments of Ho is left out.", "The remaining notes are on the crystal's structure and ground state.", "Ho is calculated as trivalent, with its 4f electrons held in the core, so their moment and levels are left out. Its PAW file is pslibrary's, regenerated with an added f projector that was set by agreement with VASP."], "structure": {"cell": {"a": 4.026, "c": 9.482}, "sites": [["Ho", "2a", 0, 0, 0], ["Ru", "4d", 0, 0.5, 0.25], ["P", "4e", 0, 0, 0.3752]], "relaxed_in": "r²SCAN", "starting_structure": "a calculated one from the Materials Project"}, "values": {"sites": {"Ru": {"isomer_shift_mm_per_s": -0.44, "quadrupole_coupling_mm_per_s": 0.02, "Vzz_1e21_V_per_m2": 0.22, "asymmetry": 0, "Vzz_axis": "along c"}}}, "ground_state": {"method": "r²SCAN", "program": "our DFT code", "energy_above_hull_meV_per_atom": 0, "magnetic_order_without_4f_moments": "none"}, "notes_on_the_results": {"notes": ["By Löwdin's projections, Ru's d orbitals hold 7.55 electrons, and dxy + dx²−y² − (dxz + dyz)/2 − dz² is −0.16, with z along the axis of Vzz. These counts move charge from anions to cations, so they compare only between sites with like neighbours, and to about 0.03 electron. A positive imbalance makes Vzz more positive, but uneven p orbitals, which aren't counted, often outweigh it."]}, "run_times": {"this_property": ["Our DFT code, r²SCAN single point with electric field gradients, 2 runs (5 atoms): 14 s (3,087 k-points) and 19 s (4,800 k-points) on 4 vCPUs (AMD EPYC).", "Our DFT code, r²SCAN single point (5 atoms, 1,152 k-points): 9 s on 4 vCPUs (AMD EPYC).", "Together these used 2.8 vCPU-minutes."]}}